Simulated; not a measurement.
{"material": "amorphous As₂₇Ge₅Se₆₈", "nominal_atomic_percent": {"As": 27.0, "Ge": 5.0, "Se": 68.0}, "how_its_cells_were_made": "A learned potential (a NEP) cooled 6 melts of about 100 atoms (starting temperature 1200 K) at 0.7 K/ps, under 0.3 GPa, and another, PET-MAD, annealed them. VASP, in r²SCAN+rVV10 without spin, then relaxed each glass's atoms and volume at 0 K. The melts were cooled under a load, which was chosen to bring six trial glasses near their measured densities. So fast a quench leaves more disorder than a real glass has, and the composition may really crystallise or unmix.", "cell": "Number 5 of 6. One cell's values scatter about the glass's.", "atoms_in_the_cell": {"As": 26, "Ge": 5, "Se": 66}, "structure": {"method": "A learned potential's quench, last relaxed in r²SCAN+rVV10 by our DFT code.", "cubic_cell_side_angstrom": 14.222, "positions_angstrom": {"As": [[5.99, 4.0, 7.03], [2.45, 4.38, 8.72], [11.7, 0.41, 12.41], [7.38, 13.4, 13.13], [1.0, 9.08, 6.56], [2.81, 8.88, 12.93], [0.36, 3.69, 11.23], [14.05, 10.73, 12.52], [13.14, 4.24, 3.3], [11.47, 6.3, 8.57], [0.8, 10.19, 3.57], [8.6, 5.18, 10.62], [5.8, 0.93, 2.99], [2.31, 5.53, 13.66], [13.61, 3.8, 6.87], [13.19, 13.21, 4.57], [5.75, 13.71, 7.47], [2.9, 9.26, 9.44], [3.21, 0.29, 5.46], [2.54, 11.85, 0.12], [6.47, 8.1, 4.18], [7.45, 5.89, 14.07], [11.38, 10.67, 0.95], [11.03, 7.13, 14.15], [13.73, 0.25, 1.24], [8.66, 9.56, 6.42]], "Ge": [[4.38, 7.1, 1.7], [2.83, 0.59, 1.25], [8.32, 10.6, 2.93], [5.45, 11.34, 10.82], [12.62, 0.57, 7.66]], "Se": [[0.57, 7.95, 4.46], [6.99, 2.7, 12.79], [3.88, 4.87, 1.14], [0.04, 1.54, 6.22], [0.46, 8.37, 12.5], [9.5, 8.99, 4.27], [0.89, 5.71, 10.0], [4.16, 2.16, 4.19], [8.96, 10.5, 0.64], [12.65, 1.91, 14.02], [8.85, 12.23, 11.6], [7.38, 12.36, 9.75], [3.06, 12.68, 2.34], [8.13, 7.06, 12.05], [0.64, 4.66, 4.96], [5.08, 12.94, 5.32], [13.36, 9.21, 9.69], [2.15, 14.02, 13.35], [7.71, 2.47, 2.91], [8.21, 11.98, 6.1], [3.35, 12.41, 10.5], [11.74, 7.72, 10.53], [6.37, 8.76, 6.48], [6.77, 4.52, 3.51], [7.69, 5.02, 5.62], [2.21, 10.85, 5.41], [8.95, 12.64, 3.96], [11.92, 7.93, 6.81], [4.92, 1.52, 0.8], [13.7, 0.28, 11.17], [11.96, 0.21, 2.86], [2.38, 3.4, 12.59], [13.23, 13.14, 9.3], [12.02, 8.46, 1.69], [4.26, 7.2, 4.08], [14.15, 5.8, 1.77], [0.25, 11.18, 0.62], [11.43, 13.35, 6.19], [6.0, 10.28, 3.12], [7.41, 2.61, 8.4], [7.53, 1.0, 6.72], [10.23, 2.28, 11.37], [2.63, 8.61, 1.14], [2.88, 7.82, 7.49], [5.71, 5.72, 8.72], [1.38, 2.35, 9.53], [6.46, 7.88, 0.82], [3.78, 6.84, 12.21], [12.79, 5.41, 14.13], [11.66, 10.54, 12.75], [10.95, 4.59, 11.29], [12.74, 10.86, 4.18], [4.43, 4.27, 10.12], [11.93, 9.98, 7.99], [11.3, 3.94, 6.04], [9.44, 5.9, 1.23], [5.72, 11.65, 13.16], [11.52, 2.33, 8.64], [9.15, 2.31, 13.58], [5.29, 9.12, 9.98], [1.07, 1.8, 2.29], [6.64, 0.76, 11.44], [11.45, 5.59, 4.32], [3.81, 0.9, 7.72], [9.05, 6.5, 8.65], [2.87, 11.46, 8.4]]}}, "density": {"method": "The volume that VASP's r²SCAN+rVV10 gave after the learned potential's quench.", "known_error": "It was about 4% under the measured density in 32 chalcogenide glasses and films.", "g_per_cm3": 4.34}, "thermal_conductivity": {"method": "Calculated by the harmonic theory of Allen and Feldman, in r²SCAN+rVV10 without spin, by our plane-wave PAW DFT code. That relaxed the cell's atoms again at its volume, to 0.003 eV/Å, and found its force constants by perturbation theory, at 300 eV and Γ. They were interpolated to 4×4×4 wavevectors, with the long-ranged forces of the Born charges. A mode's diffusivity sums its couplings to the others by the heat flux, and we gave that sum's delta function a Gaussian's standard deviation of 0.39 meV, which is four spacings of the lower half of the modes. The modes have Bose–Einstein statistics, and the structure is frozen at every temperature. Anharmonicity, the long free paths of sound waves, any electrons' heat and a film's interfaces are left out.", "known_error": "It usually reads low, and it failed its check on changes. For about 35 chalcogenide glasses and films at room temperature, it gave a median of about 0.75 of the measured value, and 0.6 to 1.15 for eight in ten. Most bulk selenides read about 0.7, as did Ge₂Sb₂Te₅, the best-measured film, while one laboratory's films and two Te-rich glasses mostly read high. It followed the changes among bulk Ge–Ga–Se glasses, but among like tellurides it did worse than assuming none. Other temperatures are unchecked, and many such glasses soften or crystallise below 600 K.", "at_300_k_w_per_m_k": 0.126, "along_x_y_and_z_at_300_k_w_per_m_k": [0.117, 0.118, 0.142], "by_temperature_w_per_m_k": {"100 K": 0.113, "150 K": 0.12, "200 K": 0.123, "250 K": 0.125, "300 K": 0.126, "400 K": 0.127, "500 K": 0.127, "600 K": 0.127}}, "dielectric_response": {"method": "Perturbation theory in r²SCAN+rVV10 by our DFT code, on one shifted k-point, with the ions' part from the harmonic modes at Γ. One soft mode can dominate that part in a cell.", "known_error": "These weren't checked against measurements, and defect levels in a quenched cell's gap can inflate them. In 99 chalcogenide cells the electronic constant was a median 6% above that of a method in VASP, and the static one 9%.", "electronic_dielectric_constant": 7.57, "static_dielectric_constant": 10.0, "mean_born_charges_e": {"As": 1.68, "Ge": 2.38, "Se": -0.84}}, "run_times": ["r²SCAN+rVV10 relaxation, perturbation theory with a field and Allen–Feldman sums in our DFT code (97 atoms): 1,102 s on 16 vCPUs (AMD EPYC)."]}